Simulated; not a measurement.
{"formula": "Cu2SnSe2S", "space_group": "Cmc2_1", "property": "Seebeck coefficient against doping and temperature", "of": {"carriers": "holes"}, "method": {"name": "Boltzmann equation at a constant relaxation time, on HSE06's bands with spin–orbit coupling, as our own script fitted them to its levels and r²SCAN's", "program": "The DFT code and BoltzTraP2 26.3.1", "known_error": "In our tests on five undoped semimetals at 300 K, it had the wrong sign in two, and missed the measured coefficients by 8 to 79 μV/K, while it gave another, Fe₂VAl, a false gap of about 1 eV. In later tests with the DFT code on ScAs and WSi₂, whose bands overlap by over 1 eV, it had the right signs, and missed their small coefficients by up to 7 μV/K. In our tests on 16 doped crystals with gaps under 1 eV in r²SCAN, it missed 66 measured coefficients by 20 μV/K in the median, and nine in ten by under 70."}, "notes": ["BoltzTraP2 interpolated the bands from 148 k-points that symmetry leaves distinct, and misses further points near the edges by about 2 meV.", "The undoped values hang on the gap, and the coefficient above all on the assumption that electrons and holes have the same relaxation time. At 300 K they hold only for a perfect crystal, since a real one's defects can outnumber so few carriers.", "Each mass is that of one parabolic band with as many holes and the same conductivity or Seebeck coefficient. Those are of the holes alone, and count the undoped crystal's own among them.", "The values without an axis are for grains of all orientations side by side.", "While one sign of carrier conducts, the coefficient depends on how the relaxation time changes with energy, and not on its length. The second set of values has scattering in proportion to the density of states, which in doped crystals missed measurements by more, nearly always falling short, and sometimes had the wrong sign.", "Doping only moves the Fermi level in the static crystal's bands, which is crude at 10²¹ per cm³. Phonon drag and polarons are left out, and whether the crystal can be so doped or so heated isn't calculated.", "The remaining notes are on the crystal's structure and ground state.", "r²SCAN puts Cu's and Ag's filled d levels too high, so such a compound's gap is typically 0.6 to 1.1 eV too narrow, and can close."], "caution": "Some of these results are doubtful; see the notes after them.", "structure": {"cell": {"a": 11.882, "b": 6.837, "c": 6.547}, "sites": [["Cu", "8b", 0.159, 0.1734, 0], ["Sn", "4a", 0, 0.3231, 0.5046], ["Se", "8b", 0.1769, 0.1563, 0.6335], ["S", "4a", 0, 0.3218, 0.115]], "relaxed_in": "r²SCAN", "starting_structure": "a calculated one from the Alexandria database"}, "values": {"net_doping_per_cm3": [1e+18, 1e+19, 1e+20, 1e+21], "seebeck_coefficient_microvolt_per_K": {"300 K": [462, 268, 113, 59], "600 K": [337, 392, 219, 106], "900 K": [-141, 303, 291, 143]}, "seebeck_coefficient_with_scattering_by_density_of_states_microvolt_per_K": {"300 K": [396, 203, 44, 12], "600 K": [-379, 217, 116, 34], "900 K": [-243, -281, 116, 59]}, "seebeck_coefficient_by_axis_microvolt_per_K": {"a": {"300 K": [460, 269, 121, 47], "600 K": [209, 388, 216, 95], "900 K": [-221, 197, 282, 137]}, "b": {"300 K": [453, 259, 102, 53], "600 K": [391, 374, 200, 95], "900 K": [-90, 325, 270, 127]}, "c": {"300 K": [478, 284, 127, 67], "600 K": [322, 418, 244, 118], "900 K": [-142, 320, 317, 159]}}, "conductivity_over_relaxation_time_1e18_per_ohm_m_s": {"300 K": [0.044, 0.43, 3.5, 23], "600 K": [0.044, 0.33, 3.0, 22], "900 K": [0.32, 0.34, 2.6, 21]}, "conductivity_over_relaxation_time_by_axis_1e18_per_ohm_m_s": {"a": {"300 K": [0.018, 0.17, 1.5, 9.3], "600 K": [0.021, 0.14, 1.2, 8.7], "900 K": [0.21, 0.16, 1.0, 8.1]}, "b": {"300 K": [0.074, 0.72, 5.5, 29], "600 K": [0.062, 0.5, 4.3, 27], "900 K": [0.35, 0.45, 3.5, 25]}, "c": {"300 K": [0.039, 0.39, 3.5, 33], "600 K": [0.048, 0.35, 3.4, 31], "900 K": [0.4, 0.42, 3.2, 30]}}, "undoped_seebeck_coefficient_microvolt_per_K": {"300 K": -520, "600 K": -277, "900 K": -188}, "undoped_seebeck_coefficient_with_scattering_by_density_of_states_microvolt_per_K": {"300 K": -714, "600 K": -347, "900 K": -225}, "undoped_seebeck_coefficient_by_axis_microvolt_per_K": {"a": {"300 K": -620, "600 K": -341, "900 K": -244}, "b": {"300 K": -392, "600 K": -218, "900 K": -149}, "c": {"300 K": -587, "600 K": -293, "900 K": -190}}, "undoped_conductivity_over_relaxation_time_1e18_per_ohm_m_s": {"300 K": 0.00031, "600 K": 0.054, "900 K": 0.37}, "undoped_conductivity_over_relaxation_time_by_axis_1e18_per_ohm_m_s": {"a": {"300 K": 0.0002, "600 K": 0.037, "900 K": 0.26}, "b": {"300 K": 0.00036, "600 K": 0.058, "900 K": 0.39}, "c": {"300 K": 0.00039, "600 K": 0.066, "900 K": 0.46}}, "undoped_carriers_of_each_sign_per_cm3": {"300 K": 970000000000000.0, "600 K": 2.1e+17, "900 K": 1.9e+18}, "fermi_level_below_the_valence_band_top_eV": {"300 K": [-0.07, -0.01, 0.08, 0.26], "600 K": [-0.22, -0.1, 0.04, 0.24], "900 K": [-0.33, -0.21, -0.03, 0.21]}, "conductivity_mass_in_electron_masses": {"300 K": [0.65, 0.66, 0.81, 1.2], "600 K": [0.86, 0.87, 0.95, 1.3], "900 K": [1.0, 1.1, 1.1, 1.3]}, "seebeck_mass_in_electron_masses": {"300 K": [0.78, 0.79, 0.9, 2.0], "600 K": [1.1, 1.1, 1.2, 1.9], "900 K": [1.4, 1.4, 1.5, 1.9]}, "highest_power_factor_over_relaxation_time_1e10_W_per_m_K2_s": {"300 K": 8.1, "600 K": 25, "900 K": 44}, "doping_at_that_power_factor_per_cm3": {"300 K": 1e+21, "600 K": 1e+21, "900 K": 1e+21}, "seebeck_coefficient_at_that_power_factor_microvolt_per_K": {"300 K": 59, "600 K": 106, "900 K": 143}, "with_a_coefficient_of_at_least_100_microvolt_per_K": {"highest_power_factor_over_relaxation_time_1e10_W_per_m_K2_s": {"300 K": 4.6}, "doping_at_that_power_factor_per_cm3": {"300 K": 1e+20}, "seebeck_coefficient_at_that_power_factor_microvolt_per_K": {"300 K": 100}}, "gap_of_these_bands_eV": 0.43}, "ground_state": {"method": "r²SCAN", "program": "dft", "energy_above_hull_meV_per_atom": 40, "magnetic_order": "none"}, "notes_on_the_results": {"notes": ["The bands are r²SCAN's, corrected by a fit to HSE06's own levels at 50 k-points. Near the edges the fit misses a point that is left out of it by about 16 meV, on average.", "The bands have a gap of 0.43 eV, against a gap of 0.02 eV in r²SCAN with spin–orbit coupling.", "Within 0.3 eV of their top, the valence bands have maxima at Γ (one valley), at a point near k = (0.1, 0, 0) (2 valleys, in one spin–orbit branch, 0.14 eV lower), at Γ (one valley, 0.24 eV lower) and at a point near k = (1, 0.23, 0) (2 valleys, in one spin–orbit branch, 0.25 eV lower). Here k is in the reciprocal axes of the conventional cell. Near the valence band's top the fit misses one of HSE06's own levels by 34 meV, so a valley there may be only the fit's, and the holes' masses and coefficients may be well off. Valleys with a barrier of under 15 meV between them count as one. Where the coupling parts the spins, a valley that is named for a point may lie beside it.", "If the real crystal has a gap, even HSE06 may leave it too narrow or closed, since the structure was relaxed without one, which can move the bonds that set it.", "The undoped crystal's own electrons and holes change the coefficient by 10 μV/K or more up to 10¹⁸ per cm³ at 600 K and up to 10¹⁹ at 900 K, and the second set's often at heavier doping and lower temperature too. Those values, of which some even have their sign reversed, hang on the gap, and on giving electrons and holes the same relaxation time.", "The highest power factor is sought among the dopings of 10¹⁷ to 10²¹ per cm³ that give the coefficient the carriers' own sign, and leave the Fermi level within 0.5 eV of the gap. At 300, 600 and 900 K it is still rising at one of those limits. At 300 K its coefficient is under 100 μV/K in size, so the carriers' own conduction of heat would leave a poor thermoelectric."]}, "run_times": {"this_property": ["r²SCAN+SOC single point with band energies, 7 runs (12 atoms, 200 k-points): from 35 s (bands at 8 k-points) to 61 s (bands at 51 k-points) on 16 vCPUs (AMD EPYC), summing to 5.8 min.", "Gaussian-process model of a hybrid's correction to the bands, 4 runs: 2 to 3 s each on 4 vCPUs (AMD EPYC), summing to 9 s.", "HSE06+SOC single point with band energies, 7 runs (12 atoms, 3×3×3 k-mesh, bands at 6 k-points, light settings): 1.7 to 2.1 min each on 32 vCPUs (AMD EPYC), summing to 13 min.", "BoltzTraP2, band interpolation and Boltzmann transport (12 atoms, 14 bands, 148 irreducible k-points): 12 s on 4 vCPUs (AMD EPYC).", "BoltzTraP2, band interpolation and search for valleys (12 atoms, 14 bands, 148 irreducible k-points): 10 s on 4 vCPUs (AMD EPYC).", "Together these used 8.5 vCPU-hours."]}}